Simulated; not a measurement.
{"formula": "Co2MnIn", "space_group": "P4/mmm", "property": "electric field gradients and quadrupole couplings", "method": {"name": "r²SCAN", "program": "dft", "known_error": "In our tests on 74 crystals, none a known magnet or with a U, 83 quadrupole couplings lay typically 10% from the measured ones, but small ones can be far off, and in four salts with nearly degenerate d orbitals Fe's Mössbauer splittings were mostly 1.6 to 3 times too large."}, "notes": ["The gradients are for atoms at rest. Vzz is the tensor's principal value of largest size. A coupling is the size of eQVzz/h, for the isotope's tabulated quadrupole moment Q (Stone, IAEA, INDC(NDS)-0833, 2021).", "Spin–orbit coupling is left out, which can move the gradients at and beside In. In our tests it moved some heavy elements' by next to nothing, and Bi's in Bi₂Se₃ by over half.", "The gradients are those of the magnetic state, whose order, uneven filling of the orbitals or slight distortion can give a site a gradient or an asymmetry that the structure's symmetry forbids. Where it makes a site's atoms differ, the largest is given. An NQR line leaves out the hyperfine field of that order, which would split it.", "The remaining notes are on the crystal's structure and ground state.", "r²SCAN puts the magnetic metals Cr, Fe and Co too low in energy beside many of their compounds, so one that has been made can seem unstable, most of all where that element is among its competing phases.", "r²SCAN can give a metal moments that are too large, or that the real one lacks, and can choose the wrong order."], "caution": "Some of these results are doubtful; see the notes after them.", "structure": {"cell": {"a": 3.019, "c": 5.917}, "sites": [["Co", "2g", 0, 0, 0.2292], ["Mn", "1c", 0.5, 0.5, 0], ["In", "1d", 0.5, 0.5, 0.5]], "relaxed_in": "r²SCAN", "starting_structure": "a calculated one from the Alexandria database"}, "values": {"sites": {"Co": {"Vzz_1e21_V_per_m2": 1.8, "asymmetry": 0.0, "isotope": "59Co", "quadrupole_coupling_size_MHz": 18.2, "highest_NQR_line_MHz": 3.91}, "Mn": {"Vzz_1e21_V_per_m2": 1.43, "asymmetry": 0.0, "isotope": "55Mn", "quadrupole_coupling_size_MHz": 11.4, "highest_NQR_line_MHz": 3.41}, "In": {"Vzz_1e21_V_per_m2": -3.68, "asymmetry": 0.0, "Vzz_axis": "along c (towards a neighbouring Mn)", "isotope": "115In", "quadrupole_coupling_size_MHz": 68.8, "highest_NQR_line_MHz": 11.5}}}, "ground_state": {"method": "r²SCAN", "program": "dft", "energy_above_hull_meV_per_atom": 146, "magnetic_order": "antiferromagnetic"}, "notes_on_the_results": {"notes": ["By Löwdin's projections, In's p orbital along the axis of Vzz holds 0.98 electrons, and the two across it 0.84 each on average. These counts move charge from anions to cations, so they compare only between sites with like neighbours, and to about 0.03 electron. In our tests an imbalance of under 0.2 electron followed the gradient poorly.", "At Co and Mn, a coarser mesh of k-points may change the gradient by up to a quarter, or by 0.04 × 10²¹ V/m² where it is small."]}, "run_times": {"this_property": ["r²SCAN single point with electric field gradients, 2 runs (8 atoms, spin-polarised): 12 s (1,734 k-points) and 26 s (3,610 k-points) on 16 vCPUs (AMD EPYC).", "r²SCAN single point (8 atoms, 1,936 k-points, spin-polarised): 27 s on 16 vCPUs (Intel Xeon).", "Together these used 17 vCPU-minutes."]}}